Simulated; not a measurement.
{"formula": "CaCo(CO3)2", "space_group": "R-3", "property": "band gap", "method": {"name": "HSE06, without phonons or spin–orbit coupling", "program": "dft", "known_error": "In our tests on 44 magnetic insulators of 3d metals, HSE06 missed the measured gap, mostly an edge of absorption, by 0.7 eV on average, and was usually too wide."}, "notes": ["Whether the gap is direct is judged in the zone of the magnetic cell, which is twice as large as the crystal's primitive cell and folds its bands.", "Excitations within a partly filled d shell can absorb light far below this gap.", "The remaining notes are on the crystal's structure and ground state.", "r²SCAN+U can choose the wrong magnetic order, or give one to a crystal that really has none."], "values": {"band_gap_eV": 4.68, "gap_type": "indirect", "least_direct_gap_eV": 4.76, "sizes_of_the_largest_moments_within_atomic_spheres_μB": {"Co": 2.66}}, "structure": {"cell": {"a": 4.83, "c": 15.932}, "sites": [["Ca", "3a", 0, 0, 0], ["Co", "3b", 0, 0, 0.5], ["C", "6c", 0, 0, 0.2423], ["O", "18f", 0.0244, 0.2775, 0.2434]], "relaxed_in": "r²SCAN+U (U = 2.3 eV on Co)", "starting_structure": "a calculated one from the Alexandria database"}, "ground_state": {"method": "r²SCAN+U", "program": "dft", "energy_above_hull_meV_per_atom": 3, "band_gap_eV": 3.49, "magnetic_order": "antiferromagnetic"}, "run_times": {"this_property": ["HSE06 single point with band energies (20 atoms, 24 k-points, bands at 6 k-points, spin-polarised): 52 s on 16 vCPUs (AMD EPYC)."]}}